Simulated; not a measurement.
{"formula": "La4C2Br5", "space_group": "Immm", "property": "surface energy and work function", "of": {"face": "(0 0 1)", "termination": "LaBr2, with C at 2.30 Å beneath it as cut"}, "method": {"name": "r²SCAN+rVV10 on a slab", "program": "dft", "known_error": "In our r²SCAN tests, work functions were 0.2 eV too low on average and up to 0.7 (37 faces of 16 crystals), and five elements' mean surface energies within 21% of measurement; compounds' are untested."}, "notes": ["The surface stress is rough: in our test on one face of a metal, it went from 0.8 to 1.9 N/m with the mesh and the thickness.", "The cut breaks 12.1 La–Br (3.52 Å) bonds per nm², for the two new faces together.", "The slab is bare and stoichiometric. A learned potential (PET-OMat) chose its cut and starting positions, from which r²SCAN+rVV10 relaxed it. A reconstruction may have been missed, and no other thickness was tried."], "caution": "Some of these results are doubtful; see the notes after them.", "structure": {"cell": {"a": 3.989, "b": 8.294, "c": 18.1}, "sites": [["La", "4g", 0, 0.2949, 0], ["La", "4i", 0, 0, 0.3329], ["C", "4i", 0, 0, 0.4607], ["Br", "2b", 0, 0.5, 0.5], ["Br", "8l", 0, 0.2184, 0.1661]], "relaxed_in": "r²SCAN+rVV10", "starting_structure": "a calculated one from the Materials Project", "slab": {"atoms": 22, "thickness_A": 18.1, "surface_cell": {"a": 3.99, "b": 8.29, "gamma": 90.0}}}, "values": {"surface_energy_J_per_m2": 0.28, "work_function_eV": 2.45, "tensile_surface_stress_averaged_over_directions_N_per_m": -0.2, "outer_atoms_move_out_from_slab_middle_A": {"La": -0.1, "Br": 0.11}}, "ground_state": {"method": "r²SCAN+rVV10", "program": "dft", "energy_above_hull_meV_per_atom": 0, "magnetic_order": "none"}, "notes_on_the_results": {"notes": ["The atoms of so soft a crystal can stay where the learned potential left them, with forces under the limit, so the outer atoms' moves are unsure.", "The remaining notes are on the crystal's structure and ground state.", "An estimate puts this formula's other structure higher. It rests on a stored DFT result in the DFT code's r²SCAN, shifted by a fit to the scale of the DFT code's r²SCAN+rVV10. Only the shift depends on a structure that a learned potential relaxed."]}, "run_times": {"this_property": ["The learned potential PET-OMat, first guess at the structure, which DFT may not use (11 atoms): 11 s on 4 vCPUs (Intel Xeon).", "The learned potential PET-OMat, screening and relaxations of candidate slabs, 3 runs (at most 112 atoms): from 72 s (1 face) to 3.2 min (13 faces) on 16 vCPUs (AMD EPYC), summing to 5.8 min.", "r²SCAN+rVV10 relaxation in a fixed cell, 3 runs (cell with vacuum): from 83 s (44 atoms, 20 k-points, 6 steps) to 1.9 min (22 atoms, 50 k-points, 7 steps) on 16 vCPUs (Intel Xeon), summing to 5.0 min.", "r²SCAN+rVV10 single point, 6 runs: from 25 s (22 atoms, 98 k-points, cell with vacuum) to 2.8 min (33 atoms, 56 k-points, cell with vacuum) on 16 vCPUs (Intel Xeon), summing to 8.1 min.", "Together these used 5.0 vCPU-hours.", "These runs were for 3 cuts of its faces together."]}}